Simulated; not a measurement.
{"formula": "KNa2P3O9", "space_group": "P-1", "property": "point defect", "of": {"defect": "N on O's site", "site": ["O", "2i", 0.1492, 0.8723, 0.3503]}, "method": {"name": "HSE06 supercell at one k-point, with the atoms held where r²SCAN left them after a search in PBEsol, and corrected for its size", "program": "VASP 6.6.1, with our DFT code for the band gap and the permittivities, and pydefect 0.10.1 for the correction"}, "notes": ["Only the nearest neighbours are listed, so longer bonds may be left out.", "The remaining notes are on the crystal's structure and ground state.", "The gap in r²SCAN is typically 20 to 30% too narrow, by our tests."], "caution": "Some of these results are doubtful; see the notes after them.", "values": {"host_band_gap_eV": 7.16, "stable_charges": [0, -1], "transition_levels": [{"charges": "0/-1", "above_valence_band_eV": 2.44, "below_conduction_band_eV": 4.72}]}, "structure": {"cell": {"a": 6.728, "b": 6.878, "c": 9.449, "alpha": 86.91, "beta": 70.04, "gamma": 75.55}, "sites": [["K", "2i", 0.1588, 0.4648, 0.1628], ["Na", "2i", 0.2274, 0.9273, 0.8294], ["Na", "2i", 0.2851, 0.2166, 0.4869], ["P", "2i", 0.237, 0.7448, 0.4763], ["P", "2i", 0.2931, 0.9547, 0.1942], ["P", "2i", 0.3746, 0.3877, 0.7811], ["O", "2i", 0.0623, 0.6496, 0.5671], ["O", "2i", 0.1492, 0.8723, 0.3503], ["O", "2i", 0.1576, 0.0042, 0.0963], ["O", "2i", 0.248, 0.2659, 0.7386], ["O", "2i", 0.2583, 0.5785, 0.8697], ["O", "2i", 0.3326, 0.867, 0.548], ["O", "2i", 0.3943, 0.1067, 0.2294], ["O", "2i", 0.4317, 0.5682, 0.3662], ["O", "2i", 0.479, 0.7483, 0.1264]], "relaxed_in": "r²SCAN", "starting_structure": "a measured one from the Crystallography Open Database"}, "ground_state": {"method": "r²SCAN", "program": "our DFT code", "energy_above_hull_meV_per_atom": 1, "magnetic_order": "none"}, "notes_on_the_results": {"notes": ["Charges from +1 to −1 were calculated, in a supercell of 90 atoms whose images lie 10.8 Å apart. There, at one mean-value k-point, away from Γ, VASP relaxed eleven defect structures with PBEsol, and then, with r²SCAN, the best at each charge that the defect held. A relaxation stops, often at its first step in the second functional, once it is predicted to gain under 4 meV more in the first or 8 meV in the second, and that gain is counted. One that runs out of steps may have up to 50 meV left. The size correction (after Kumagai and Oba) uses a static permittivity of 5.4 to 6.7 by axis. Of three sites it is on the one that is lowest at a charge of −1, by 1.82 and 1.94 eV in PBEsol. Its other charges were started only there, and on another site its levels may differ. Of the nine sites that O has, only three were calculated.", "VASP then ran HSE06 on three of the defect's structures and on the perfect cell, with the atoms held. Those are the states that were stable in r²SCAN or might become so, and the hybrid hasn't tested any other charge. The valence-band top is the perfect cell's highest level, moved by r²SCAN's step from its k-point to the true top, and the gap of 7.2 eV is HSE06's by our DFT code.", "As the Fermi level rises through the gap, the defect's charge goes from 0 to −1. (0/−1) lies 2.44 eV above the valence-band top and 4.72 eV below the conduction-band bottom. No positive state was found to be stable in the gap (though the crossing (+1/0) lies only 0.17 eV inside the valence band).", "Counting from the valence-band top, the study from r²SCAN's energies, in the same gap, has (+1/0) at 0.41 eV; (0/−1) at 2.58 eV.", "At a charge of −1, it has 2 P at 1.60 Å, where O had 2 P at 1.63 Å. At a charge of 0, with one unpaired electron and 58% of the atoms' spin on one N, it has 2 P at 1.64 Å, where O had 2 P at 1.63 Å, and lies 0.3 Å off the site.", "At a charge of +1, HSE06 leaves a force of 1.4 eV/Å, net of any in the perfect cell, on an atom of a localised state that misses being stable by 0.17 eV, so that state might gain up to some tenths of an eV by relaxing.", "HSE06 often makes so wide a gap too narrow, by a few tenths of an eV or, in the widest, by over 2 eV, so levels may lie further from one edge or both than is given, and one just inside the true gap may be missed."], "on_the_method": {"known_error": "Only two deep acceptors' levels were checked, which were 0.06 and 0.13 eV deeper than measured."}}, "run_times": {"this_property": ["Our DFT code, r²SCAN single point (30 atoms, 24 k-points): 23 s on 4 vCPUs (AMD EPYC).", "Our DFT code, HSE06 single point with band energies (30 atoms, 18 k-points, bands at 3 k-points): 2.1 min on 16 vCPUs (AMD EPYC).", "Our DFT code, r²SCAN single point with band energies (30 atoms, 60 k-points, bands at 4 k-points): 13 s on 16 vCPUs (AMD EPYC).", "Our DFT code, r²SCAN DFPT Γ-point phonons, permittivity and Born charges with their ground state (30 atoms, 24 k-points, further k-points of its own for the field's response): 87 s on 16 vCPUs (AMD EPYC).", "pydefect, finite-size charge corrections, 12 runs: 2 to 3 s each on 4 vCPUs (AMD EPYC), summing to 28 s.", "Its runs, timed or not, include those on the perfect crystal, and the semilocal search for the defect's structures."]}}